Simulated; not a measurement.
{"material": "amorphous Al₇₄P₁₆Si₁₀ oxide", "family": "silicate glasses and oxynitrides", "design": {"base": "Al", "second": "P", "second_percent": 16, "third": "Si", "third_percent": 10, "fourth": null, "fourth_percent": 0, "nitrogen": 0}, "nominal_atomic_percent": {"Al": 27.31, "O": 63.1, "P": 5.9, "Si": 3.69}, "method": "One cell of this glass, which learned potentials quenched from the melt and DFT then relaxed. One cell's values scatter about the glass's. Springs kept the hot anions from pairing. So fast a quench leaves more disorder than a real glass has, and the composition may really crystallise or unmix. VASP then calculated the cells in r²SCAN+rVV10 at one k-point, without spin. A cell counts as relaxed if no force is over 0.15 eV/Å. A learned potential proposes how the ions follow a strain or a field, and directions in which it slides are pinned. That can leave one cell's modulus a fifth too high. The moduli are Voigt's averages, an upper bound. Neighbours are counted within 1.32 times the cation's usual distance to its three nearest anions, and their means are over the cations. The mean bond length averages each kind of bond's median. The formation energy is from the elements' crystals and molecules, whose runs had their own cutoff and k-meshes, with no correction. The electrons' responses are plain r²SCAN's. The spectrum is of independent electrons on a finer mesh, with the empty bands raised by HSE06's shift. Tauc's line is fitted where α is 30,000 to 200,000 per cm, and no gap is given where it ends well below the cells' lowest transitions. The index is at 633 nm, from ε∞ in a finite field, with that spectrum's dispersion.", "check_against_measurements": {"summary": "Against measurements on dense films and bulk glasses of oxides and oxynitrides, this method's mean error, and its root-mean-square error in a change, were: density 1% low and 5% (45 cases); Young's modulus 18% low and 21% (29 cases); index 1% high and 3% (34 cases); dielectric constant κ 3% low and 37% (76 cases); Tauc gap 13% low and 23% (31 cases, and 1 with no value). Over amorphous materials of all sorts, they were 1% high and 2% for 50 bond lengths, and 1% high and 13% for 53 coordination numbers. No formation energy or thermal conductivity was compared.", "properties": {"density": {"bar": "met", "least_change_taken_as_resolved": "12%"}, "Young's modulus": {"bar": "missed, with an error in a change of 21% (23% among films), against a bar of 11% and 64% for predicting no change", "least_change_taken_as_resolved": "26%"}, "refractive index": {"bar": "missed, with an error in a change of 4.1% among films, against a bar of 3.5% and 19% for predicting no change", "least_change_taken_as_resolved": "7%"}, "dielectric constant κ": {"bar": "missed, with an error in a change of 37% (45% among films), against a bar of 15% and 90% for predicting no change", "least_change_taken_as_resolved": "45%"}, "Tauc gap": {"bar": "missed, with an error in a change of 23%, against a bar of 9% and 39% for predicting no change", "least_change_taken_as_resolved": "26%"}, "mean bond length": {"bar": "missed, with an error in a change of 2.7% among films, against a bar of 2% and 22% for predicting no change", "least_change_taken_as_resolved": "4%"}, "mean coordination number": {"bar": "missed, with an error in a change of 13% (15% among films), against a bar of 10% and 69% for predicting no change", "least_change_taken_as_resolved": "17%"}}}, "atoms_in_the_cell": {"Al": 28, "O": 65, "P": 6, "Si": 4}, "density_g_per_cm3": 2.924, "youngs_modulus_gpa": 127.848, "mean_coordination": 4.368, "mean_bond_length_angstrom": 1.748, "formation_energy_ev_per_atom": -3.041, "bulk_modulus_gpa": 96.754, "shear_modulus_gpa": 49.949, "failures": [], "structure_from_the_learned_potential": {"cubic_cell_side_angstrom": 10.581, "positions_angstrom": {"Al": [[9.015, 4.33, 1.63], [9.526, 5.364, 5.575], [1.195, 9.697, 8.406], [1.846, 6.117, 5.233], [9.535, 4.311, 9.525], [4.312, 5.937, 0.205], [5.049, 4.698, 7.917], [3.695, 1.674, 8.234], [9.078, 9.945, 3.236], [1.12, 5.829, 0.209], [2.666, 9.075, 6.016], [2.418, 8.471, 0.592], [0.446, 1.619, 2.028], [0.505, 8.817, 1.996], [8.254, 2.219, 3.007], [6.368, 0.02, 3.402], [4.046, 7.807, 8.713], [5.632, 3.25, 2.409], [5.042, 1.235, 0.824], [10.469, 8.577, 5.684], [5.963, 7.877, 2.038], [0.411, 1.919, 8.219], [3.457, 9.988, 2.961], [1.411, 3.417, 4.218], [7.582, 8.782, 5.853], [8.736, 10.398, 7.965], [1.013, 0.511, 5.047], [2.554, 0.779, 10.476]], "O": [[7.759, 9.628, 9.258], [7.391, 3.646, 2.506], [3.636, 7.565, 10.457], [1.83, 9.763, 10.178], [3.484, 0.324, 1.428], [2.045, 1.096, 8.591], [1.873, 3.902, 2.627], [5.181, 9.303, 2.822], [8.595, 2.086, 4.716], [6.41, 2.458, 0.274], [1.208, 6.057, 9.033], [0.086, 8.184, 8.522], [10.327, 0.218, 8.568], [2.259, 8.844, 2.31], [4.832, 4.3, 3.493], [8.04, 4.331, 0.013], [4.483, 0.674, 7.107], [10.569, 1.722, 6.25], [2.935, 6.145, 3.89], [4.699, 6.568, 1.999], [9.069, 9.147, 6.68], [6.023, 10.434, 0.275], [5.664, 1.473, 2.558], [3.844, 3.388, 7.749], [7.284, 7.144, 2.838], [7.758, 5.344, 4.975], [5.511, 0.527, 4.882], [0.909, 1.765, 3.746], [5.474, 6.557, 4.526], [9.729, 2.707, 9.106], [1.252, 3.487, 7.864], [9.41, 7.215, 4.757], [9.141, 3.776, 6.459], [6.604, 9.935, 6.771], [9.327, 5.971, 8.889], [9.662, 2.71, 2.063], [1.171, 9.976, 6.537], [10.556, 10.51, 1.9], [6.931, 7.234, 6.355], [8.281, 1.402, 7.104], [5.397, 8.9, 8.917], [2.757, 8.618, 7.848], [2.721, 4.941, 0.451], [4.126, 2.945, 1.362], [0.541, 4.882, 4.829], [4.545, 6.06, 8.883], [5.677, 4.814, 0.451], [5.765, 5.008, 6.4], [10.379, 9.892, 4.432], [2.637, 10.317, 4.528], [7.964, 0.559, 2.61], [1.518, 7.827, 5.373], [10.423, 4.698, 0.45], [9.485, 8.333, 2.475], [10.48, 6.378, 6.811], [9.429, 5.643, 2.669], [4.116, 1.402, 9.866], [1.676, 2.176, 0.753], [0.949, 7.463, 0.828], [4.466, 9.051, 5.92], [6.374, 3.911, 8.785], [7.604, 9.429, 4.229], [2.458, 2.998, 5.54], [6.563, 8.076, 0.372], [2.717, 5.429, 6.595]], "P": [[6.512, 6.009, 5.546], [10.569, 6.686, 8.327], [6.593, 3.832, 10.281], [9.089, 2.278, 6.152], [6.45, 9.284, 9.974], [5.262, 10.348, 6.172]], "Si": [[4.417, 5.821, 3.484], [2.439, 3.875, 6.898], [2.629, 3.479, 1.316], [8.813, 7.0, 3.202]]}}, "structure_relaxed_by_dft": {"cubic_cell_side_angstrom": 10.594, "positions_angstrom": {"Al": [[9.024, 4.329, 1.645], [9.541, 5.363, 5.576], [1.2, 9.711, 8.416], [1.845, 6.123, 5.24], [9.537, 4.326, 9.554], [4.314, 5.944, 0.206], [5.068, 4.7, 7.931], [3.701, 1.678, 8.24], [9.093, 9.957, 3.244], [1.122, 5.828, 0.205], [2.665, 9.087, 6.032], [2.43, 8.486, 0.591], [0.442, 1.618, 2.029], [0.491, 8.828, 1.956], [8.258, 2.206, 3.005], [6.371, 0.014, 3.409], [4.054, 7.813, 8.726], [5.64, 3.242, 2.419], [5.041, 1.243, 0.821], [10.481, 8.6, 5.698], [5.972, 7.889, 2.042], [0.417, 1.923, 8.23], [3.451, 9.999, 2.959], [1.417, 3.416, 4.223], [7.591, 8.801, 5.864], [8.749, 10.415, 7.98], [1.011, 0.511, 5.049], [2.554, 0.784, 10.484]], "O": [[7.767, 9.651, 9.267], [7.399, 3.64, 2.514], [3.651, 7.58, 10.475], [1.827, 9.777, 10.196], [3.486, 0.323, 1.424], [2.048, 1.083, 8.598], [1.888, 3.908, 2.639], [5.181, 9.313, 2.822], [8.622, 2.059, 4.709], [6.403, 2.479, 0.295], [1.202, 6.049, 9.043], [0.102, 8.182, 8.501], [10.343, 0.22, 8.577], [2.243, 8.864, 2.306], [4.838, 4.308, 3.489], [8.049, 4.328, 0.029], [4.494, 0.674, 7.118], [10.59, 1.722, 6.254], [2.939, 6.163, 3.9], [4.706, 6.582, 2.002], [9.077, 9.163, 6.695], [6.016, 10.466, 0.242], [5.671, 1.466, 2.559], [3.867, 3.393, 7.75], [7.297, 7.159, 2.84], [7.767, 5.364, 4.984], [5.516, 0.523, 4.889], [0.909, 1.767, 3.747], [5.484, 6.559, 4.533], [9.744, 2.735, 9.09], [1.282, 3.47, 7.866], [9.427, 7.227, 4.772], [9.144, 3.766, 6.434], [6.602, 9.946, 6.775], [9.336, 5.992, 8.923], [9.672, 2.708, 2.068], [1.171, 9.992, 6.544], [10.559, 10.523, 1.906], [6.937, 7.254, 6.353], [8.303, 1.394, 7.101], [5.412, 8.898, 8.932], [2.767, 8.645, 7.87], [2.724, 4.947, 0.455], [4.135, 2.949, 1.368], [0.547, 4.881, 4.832], [4.547, 6.063, 8.896], [5.685, 4.839, 0.449], [5.782, 5.029, 6.419], [10.377, 9.918, 4.454], [2.634, 10.33, 4.53], [7.969, 0.544, 2.605], [1.511, 7.83, 5.41], [10.432, 4.706, 0.461], [9.508, 8.34, 2.491], [10.48, 6.347, 6.831], [9.431, 5.638, 2.695], [4.11, 1.427, 9.879], [1.676, 2.18, 0.759], [0.957, 7.468, 0.815], [4.46, 9.069, 5.929], [6.386, 3.922, 8.814], [7.612, 9.442, 4.239], [2.48, 3.01, 5.534], [6.585, 8.116, 0.383], [2.718, 5.441, 6.603]], "P": [[6.522, 6.023, 5.556], [10.582, 6.684, 8.334], [6.597, 3.846, 10.31], [9.107, 2.267, 6.145], [6.459, 9.306, 9.982], [5.262, 10.362, 6.179]], "Si": [[4.421, 5.831, 3.485], [2.464, 3.881, 6.901], [2.635, 3.483, 1.322], [8.826, 7.007, 3.218]]}}, "run_times": ["melt and quench on the learned potential PET-MAD-S 1.6 (with VASP's single points, to correct its pressure), 6 runs (100 to 103 atoms): 5,012 to 8,479 s each on 4 vCPUs (AMD EPYC).", "r²SCAN+rVV10 relaxation in VASP, 6 runs (100 to 103 atoms): 224 to 359 s each on 16 vCPUs (AMD EPYC, Intel Xeon).", "r²SCAN response to a field in VASP, 4 runs (100 to 103 atoms): 802 to 1,110 s each on 16 vCPUs (AMD EPYC).", "r²SCAN+rVV10 force constants in VASP, 4 runs (100 to 103 atoms): 434 to 740 s each on 16 vCPUs (AMD EPYC, Intel Xeon).", "r²SCAN+rVV10 elastic constants in VASP, 6 runs (100 to 103 atoms): 522 to 833 s each on 16 vCPUs (AMD EPYC, Intel Xeon).", "HSE06 levels in VASP, 4 runs (100 to 103 atoms): 85 to 148 s each on 16 vCPUs (AMD EPYC, Intel Xeon).", "r²SCAN optical spectrum in VASP, 4 runs (100 to 103 atoms): 532 to 639 s each on 16 vCPUs (AMD EPYC, Intel Xeon)."]}